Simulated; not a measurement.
{"formula": "MgCdTe2", "space_group": "P3m1", "property": "electric field gradients and quadrupole couplings", "method": {"name": "r²SCAN+rVV10", "program": "dft", "known_error": "In our tests on 74 crystals, 83 quadrupole couplings of various elements lay typically 10% from the measured ones, and within 25% four times in five, though small ones can be far off."}, "notes": ["The gradients are for atoms at rest. Vzz is the tensor's principal value of largest size. A coupling is the size of eQVzz/h, for the isotope's tabulated quadrupole moment Q (Stone, IAEA, INDC(NDS)-0833, 2021). A site's number counts its element's sites in the structure's order.", "Spin–orbit coupling is left out, which can move the gradients at and beside Te. In our tests it moved some heavy elements' by next to nothing, and Bi's in Bi₂Se₃ by over half.", "The remaining notes are on the crystal's structure and ground state.", "The gap in r²SCAN+rVV10 is typically 20 to 30% too narrow, by our tests.", "With spin–orbit coupling a gap in r²SCAN+rVV10 is usually too narrow, so it needn't be nearer the real one than the gap without."], "values": {"sites": {"Mg": {"Vzz_1e21_V_per_m2": 0.103, "asymmetry": 0.0, "Vzz_axis": "along c (towards a neighbouring Te)", "isotope": "25Mg", "quadrupole_coupling_size_MHz": 0.495, "highest_NQR_line_MHz": 0.148}, "Cd": {"Vzz_1e21_V_per_m2": -0.175, "asymmetry": 0.0}, "Te1": {"Vzz_1e21_V_per_m2": -7.98, "asymmetry": 0.0}, "Te2": {"Vzz_1e21_V_per_m2": 9.4, "asymmetry": 0.0}}}, "structure": {"cell": {"a": 4.584, "c": 7.483}, "sites": [["Mg", "1a", 0, 0, 0], ["Cd", "1b", "1/3", "2/3", 0.4951], ["Te", "1a", 0, 0, 0.6266], ["Te", "1b", "1/3", "2/3", 0.1175]], "relaxed_in": "r²SCAN+rVV10", "starting_structure": "a calculated one from the Alexandria database"}, "ground_state": {"method": "r²SCAN+rVV10", "program": "dft", "energy_above_hull_meV_per_atom": 4, "magnetic_order": "none"}, "run_times": {"this_property": ["r²SCAN+rVV10 single point with electric field gradients (4 atoms, 320 k-points): 15 s on 4 vCPUs (Intel Xeon)."]}}